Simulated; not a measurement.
{"material": "amorphous SiO₂/largely crystalline HfO₂ with an oxide layer of 75% W and 25% Ce", "family": "dipole layers between amorphous silica and largely crystalline hafnia", "design": {"dopant": "W", "codopant": "Ce", "share": 25}, "added_cations_1e14_per_cm2": {"Ce": 1.81, "W": 5.44}, "method": "Learned potentials made this structure. NEP89 quenched the two films, and PET-MAD relaxed them, and then, with every mass set to 25 u, melted the middle of the stack at 5000 K, held it at 3200 K for 4.5 ps, cooled it to 1400 K in 9 ps and then to 100 K, and relaxed it. r²SCAN at 500 eV (PAW, Γ point, dipole correction) then relaxed it for up to 12 steps, towards 0.12 eV/Å. Atoms tagged 0 stayed where the potentials put them, and those tagged 2 moved as one body. The undoped stacks' and crystalline oxides' values were calculated beforehand in the DFT code, with the same PAW files. A threshold shift is the vacuum step of a blank, which is the same stack with a layer of HfO₂, less this stack's.", "check_against_measurements": "This method missed its check: for six elements, differences between mean shifts were 0.32 V off, where 0.25 was allowed and predicting no change gives 0.44. That supports a large change's direction, and not its size. The other quantities are unchecked. No measured shift was compared for Ce. No measured shift was compared for W.", "limits": "There is no silicon channel, gate metal or fixed charge, and the layer was put at the interface by hand. The potentials have no explicit long-range electrostatics. PET-MAD's energies favour large dipoles more than r²SCAN's do, so it probably exaggerates differences between layers. The slab's free faces can set its gap. The melt's height is fixed by an assumed volume for each oxide, which the added thickness mostly repeats.", "note": "This is one small glass. Its step scatters from glass to glass by 0.6 to 1.2 V, depending on the layer, so only the mean of many is a prediction. A state's shares are as the DFT code divides it among the atoms, and another division would give other shares.", "zero_of_the_shifts": "The blank only adds HfO₂ to HfO₂, which should shift nothing, yet its vacuum step lies 0.26 ± 0.05 V from that of the stack with no layer, for an unknown cause. So the zero of these shifts is unsure by about that much, and those from the blank were mostly more negative than the measured ones.", "threshold_shift_of_all_cells_V": {"mean": -0.38, "standard_error": 0.066, "cells": 123, "mean_from_the_stack_with_no_layer": -0.108}, "r2SCAN": {"vacuum_step_hafnia_less_silica_eV": -0.993, "slab_gap_eV": 1.127, "highest_filled_state_shares": {"O": 0.95, "Si": 0.0, "Hf": 0.04, "W": 0.0, "Ce": 0.0}, "lowest_empty_state_shares": {"O": 0.04, "Si": 0.0, "Hf": 0.0, "W": 0.0, "Ce": 0.96}, "threshold_shift_V": -0.005, "largest_force_left_eV_per_angstrom": 0.066, "dopants": {"Ce": {"effective_coordination_number": 4.82, "oxygen_bond_angstrom": 2.23, "share_of_its_oxygens_on_Si": 0.27, "share_of_its_oxygens_on_Hf": 0.36}, "W": {"effective_coordination_number": 4.31, "oxygen_bond_angstrom": 1.818, "share_of_its_oxygens_on_Si": 0.15, "share_of_its_oxygens_on_Hf": 0.48}}, "Si_O_Si_bridges": 44, "oxygens_on_one_Si": 8, "O_O_bonds": 0}, "structure_from_the_learned_potentials": {"cell_angstrom": [10.5, 10.5, 31.0], "elements": "O O Si Si Si Si O Si O O O Si O O O O O O O O Si Si Si Si O O O O O O O Si O O O O O O Si O Si O O O Si Si Si Si O O Si Si Si O O O Si O O O O O O Si Si Si O O O O O O Hf O O O Hf O Hf O O Hf Hf O Hf O O O O Hf O Hf Hf O O O O O O O O O O O O O O O O Hf O O Hf Hf O Hf O O O O Hf Hf Hf O Hf Hf Hf Hf O O O O O O Hf O O O O Hf Hf O O Hf O W O O O O O O O O W W W W O O O O O O W Ce O O O O O O O Ce", "tags": "010000111110011101010010010000100010011011011011111011111011000100110000112111222221222122211122112221212111111212222112121212211211222112112121111111111111111111111111111111", "positions_angstrom": [[1.488, 1.186, 7.243], [4.218, 1.431, 10.438], [5.208, 3.607, 6.587], [2.001, 6.512, 8.808], [0.108, 1.765, 7.938], [2.524, 10.424, 7.017], [6.541, 3.693, 10.151], [7.666, 3.469, 11.232], [2.964, 3.425, 11.404], [2.267, 0.934, 11.997], [7.187, 2.763, 12.634], [10.142, 4.735, 8.238], [2.964, 9.984, 8.536], [9.891, 8.929, 10.479], [4.087, 9.644, 10.774], [7.324, 10.1, 13.867], [0.076, 7.246, 5.444], [10.179, 6.534, 11.455], [6.92, 10.474, 6.456], [10.228, 7.863, 17.304], [5.449, 0.636, 6.79], [6.545, 5.991, 6.729], [3.898, 4.666, 11.739], [3.738, 6.014, 6.452], [5.057, 3.62, 8.204], [8.126, 7.093, 9.979], [7.717, 6.801, 5.973], [5.443, 2.107, 6.111], [2.614, 6.814, 5.62], [1.752, 9.341, 6.086], [2.429, 7.202, 10.201], [5.653, 4.68, 9.267], [9.348, 0.839, 7.429], [1.266, 7.563, 7.812], [7.194, 7.418, 13.512], [9.539, 5.99, 7.417], [3.376, 6.123, 8.037], [3.836, 7.964, 12.803], [8.934, 5.87, 10.674], [9.103, 8.836, 6.559], [3.834, 0.48, 11.762], [0.247, 1.486, 9.541], [10.342, 3.314, 7.457], [9.637, 0.763, 12.204], [6.169, 3.517, 13.697], [9.23, 7.217, 6.373], [1.953, 2.517, 12.258], [7.76, 8.838, 12.94], [4.616, 5.258, 10.394], [9.217, 4.731, 9.548], [10.04, 1.772, 11.002], [4.172, 0.146, 9.415], [2.66, 7.331, 11.808], [8.141, 4.945, 11.736], [4.093, 9.267, 15.344], [1.396, 8.221, 12.302], [10.363, 8.123, 11.835], [7.96, 9.428, 8.653], [0.478, 2.887, 11.727], [7.404, 9.14, 11.36], [6.523, 4.466, 6.161], [3.907, 4.44, 6.024], [3.986, 0.092, 6.27], [8.312, 8.714, 10.064], [1.427, 7.761, 6.196], [8.323, 10.082, 7.227], [4.956, 4.198, 12.885], [2.88, 5.795, 12.305], [5.176, 6.732, 6.262], [1.083, 5.178, 8.848], [6.45, 5.825, 8.38], [5.37, 0.556, 8.409], [8.534, 9.447, 20.353], [5.986, 2.363, 14.787], [7.503, 4.252, 23.734], [10.313, 2.39, 14.69], [0.736, 6.791, 21.369], [0.248, 2.418, 19.651], [7.504, 8.033, 25.113], [0.508, 6.786, 23.531], [4.003, 4.257, 23.743], [5.754, 5.368, 24.017], [4.002, 8.036, 25.119], [6.945, 8.252, 20.793], [5.754, 0.124, 24.025], [0.503, 4.256, 23.743], [9.253, 1.487, 25.506], [7.912, 8.18, 15.89], [2.252, 1.492, 25.513], [4.003, 2.788, 25.137], [5.754, 1.489, 25.503], [9.477, 4.194, 20.207], [7.435, 6.472, 21.343], [8.078, 2.733, 19.47], [2.254, 9.184, 25.55], [2.253, 3.936, 25.556], [2.123, 0.394, 21.842], [9.528, 10.296, 18.704], [9.25, 3.932, 25.555], [0.506, 9.51, 23.733], [3.996, 1.538, 23.55], [7.033, 0.421, 19.856], [2.252, 6.741, 25.496], [0.845, 1.861, 16.988], [7.502, 1.534, 23.548], [9.303, 5.568, 21.866], [9.644, 4.315, 17.979], [9.024, 0.311, 21.753], [2.594, 2.859, 21.487], [5.791, 9.767, 18.685], [8.203, 2.476, 16.829], [3.991, 6.786, 23.533], [4.932, 0.684, 15.206], [0.505, 8.034, 25.118], [5.755, 9.18, 25.545], [2.253, 0.13, 24.031], [7.503, 9.507, 23.727], [7.748, 5.273, 19.721], [5.725, 5.488, 21.874], [4.002, 9.511, 23.733], [4.005, 1.138, 21.267], [0.503, 2.787, 25.138], [7.362, 1.759, 21.356], [9.254, 6.737, 25.485], [9.649, 1.725, 18.013], [9.253, 5.368, 24.017], [2.253, 5.374, 24.022], [4.001, 4.394, 21.473], [5.488, 3.546, 17.558], [5.756, 3.934, 25.556], [4.591, 8.168, 18.345], [2.11, 8.108, 20.68], [5.752, 6.74, 25.484], [0.505, 1.539, 23.55], [7.503, 2.785, 25.134], [2.317, 5.482, 21.936], [5.354, 2.804, 21.192], [9.252, 9.177, 25.543], [7.605, 8.755, 18.39], [7.514, 4.019, 17.857], [9.255, 0.124, 24.026], [5.733, 0.214, 17.004], [7.502, 6.78, 23.529], [0.79, 1.919, 21.521], [2.033, 9.705, 18.187], [8.927, 9.029, 17.109], [2.252, 6.985, 18.259], [5.775, 0.454, 22.001], [5.285, 6.693, 15.16], [2.472, 6.902, 15.323], [3.36, 1.651, 15.925], [4.571, 0.542, 13.173], [3.879, 4.756, 19.484], [9.28, 0.056, 16.197], [3.895, 7.643, 14.66], [1.56, 1.714, 15.307], [7.584, 6.333, 15.086], [2.918, 8.548, 19.07], [9.67, 7.951, 20.892], [2.48, 4.088, 17.185], [9.392, 8.615, 13.032], [0.516, 5.542, 19.803], [8.642, 2.422, 10.544], [2.162, 2.806, 13.846], [3.819, 3.493, 18.21], [0.78, 5.744, 17.504], [3.562, 2.004, 19.114], [1.324, 0.122, 14.768], [9.345, 2.878, 21.748], [7.024, 4.729, 14.34], [4.134, 10.029, 19.944], [7.268, 5.732, 16.795], [9.28, 6.062, 15.056], [8.744, 1.237, 14.156]]}, "structure_after_r2SCAN": {"cell_angstrom": [10.5, 10.5, 31.0], "elements": "O O Si Si Si Si O Si O O O Si O O O O O O O O Si Si Si Si O O O O O O O Si O O O O O O Si O Si O O O Si Si Si Si O O Si Si Si O O O Si O O O O O O Si Si Si O O O O O O Hf O O O Hf O Hf O O Hf Hf O Hf O O O O Hf O Hf Hf O O O O O O O O O O O O O O O O Hf O O Hf Hf O Hf O O O O Hf Hf Hf O Hf Hf Hf Hf O O O O O O Hf O O O O Hf Hf O O Hf O W O O O O O O O O W W W W O O O O O O W Ce O O O O O O O Ce", "tags": "010000111110011101010010010000100010011011011011111011111011000100110000112111222221222122211122112221212111111212222112121212211211222112112121111111111111111111111111111111", "positions_angstrom": [[1.488, 1.186, 7.243], [4.245, 1.435, 10.435], [5.208, 3.607, 6.587], [2.001, 6.512, 8.808], [0.108, 1.765, 7.938], [2.524, 10.424, 7.017], [6.543, 3.708, 10.147], [7.674, 3.498, 11.213], [2.914, 3.468, 11.242], [2.25, 0.983, 11.933], [7.139, 2.804, 12.595], [10.142, 4.735, 8.238], [2.964, 9.984, 8.536], [9.9, 8.944, 10.453], [4.062, 9.648, 10.768], [7.332, 10.2, 13.786], [0.076, 7.246, 5.444], [10.206, 6.547, 11.423], [6.92, 10.474, 6.456], [10.22, 7.943, 17.009], [5.449, 0.636, 6.79], [6.545, 5.991, 6.729], [3.843, 4.689, 11.662], [3.738, 6.014, 6.452], [5.057, 3.62, 8.204], [8.116, 7.114, 10.01], [7.717, 6.801, 5.973], [5.443, 2.107, 6.111], [2.614, 6.814, 5.62], [1.752, 9.341, 6.086], [2.425, 7.236, 10.178], [5.653, 4.68, 9.267], [9.348, 0.839, 7.429], [1.266, 7.563, 7.812], [7.084, 7.505, 13.34], [9.539, 5.99, 7.417], [3.376, 6.123, 8.037], [3.825, 7.979, 12.752], [8.942, 5.888, 10.67], [9.103, 8.836, 6.559], [3.813, 0.489, 11.745], [0.238, 1.489, 9.542], [10.342, 3.314, 7.457], [9.615, 0.812, 12.217], [6.073, 3.531, 13.633], [9.23, 7.217, 6.373], [1.96, 2.57, 12.174], [7.741, 8.927, 12.868], [4.617, 5.295, 10.367], [9.212, 4.747, 9.545], [10.036, 1.79, 10.997], [4.172, 0.146, 9.415], [2.635, 7.352, 11.778], [8.16, 4.96, 11.741], [3.92, 9.33, 15.283], [1.385, 8.252, 12.286], [10.357, 8.14, 11.809], [7.96, 9.428, 8.653], [0.46, 2.925, 11.706], [7.403, 9.245, 11.296], [6.523, 4.466, 6.161], [3.907, 4.44, 6.024], [3.986, 0.092, 6.27], [8.318, 8.736, 10.053], [1.427, 7.761, 6.196], [8.323, 10.082, 7.227], [4.863, 4.181, 12.818], [2.833, 5.809, 12.259], [5.176, 6.732, 6.262], [1.083, 5.178, 8.848], [6.45, 5.825, 8.38], [5.37, 0.556, 8.409], [8.442, 9.618, 20.043], [5.897, 2.36, 14.696], [7.338, 4.394, 23.306], [10.375, 2.49, 14.568], [0.533, 6.905, 20.976], [0.061, 2.585, 19.303], [7.339, 8.175, 24.685], [0.343, 6.928, 23.104], [3.838, 4.4, 23.316], [5.589, 5.51, 23.59], [3.837, 8.178, 24.691], [6.688, 8.444, 20.307], [5.589, 0.266, 23.598], [0.338, 4.399, 23.316], [9.088, 1.629, 25.078], [7.932, 8.28, 15.594], [2.087, 1.634, 25.085], [3.838, 2.93, 24.709], [5.589, 1.631, 25.076], [9.288, 4.33, 19.821], [7.3, 6.662, 20.907], [7.91, 2.854, 19.02], [2.089, 9.326, 25.122], [2.088, 4.078, 25.129], [1.954, 0.541, 21.411], [9.5, 10.382, 18.443], [9.085, 4.074, 25.127], [0.341, 9.653, 23.306], [3.831, 1.681, 23.122], [6.973, 0.528, 19.515], [2.087, 6.884, 25.069], [0.791, 1.856, 16.883], [7.337, 1.676, 23.12], [9.139, 5.653, 21.466], [9.504, 4.422, 17.591], [8.989, 0.444, 21.404], [2.44, 3.012, 21.094], [5.714, 9.633, 18.593], [8.143, 2.589, 16.383], [3.826, 6.929, 23.105], [4.819, 0.722, 15.212], [0.34, 8.176, 24.69], [5.59, 9.322, 25.117], [2.088, 0.272, 23.603], [7.338, 9.649, 23.299], [7.573, 5.388, 19.339], [5.563, 5.664, 21.426], [3.837, 9.653, 23.306], [3.836, 1.291, 20.876], [0.338, 2.929, 24.71], [7.161, 1.948, 20.965], [9.09, 6.879, 25.058], [9.495, 1.813, 17.714], [9.088, 5.51, 23.59], [2.088, 5.516, 23.594], [3.844, 4.567, 20.991], [5.362, 3.621, 17.184], [5.592, 4.076, 25.128], [4.441, 8.146, 18.108], [1.754, 8.333, 20.269], [5.587, 6.882, 25.056], [0.34, 1.681, 23.123], [7.338, 2.927, 24.706], [2.156, 5.66, 21.484], [5.235, 2.96, 20.808], [9.087, 9.319, 25.115], [7.619, 8.786, 18.085], [7.375, 4.119, 17.45], [9.09, 0.266, 23.599], [5.708, 0.125, 16.873], [7.337, 6.923, 23.102], [0.633, 2.051, 21.136], [1.976, 9.768, 17.716], [8.915, 9.108, 16.838], [2.121, 7.042, 17.991], [5.604, 0.588, 21.57], [5.232, 6.796, 15.065], [2.37, 6.895, 15.184], [3.398, 1.928, 16.018], [4.515, 0.534, 13.168], [3.664, 4.678, 18.984], [9.239, 0.186, 15.967], [3.802, 7.696, 14.601], [1.554, 1.897, 15.223], [7.507, 6.419, 14.886], [2.76, 8.658, 18.737], [9.3, 7.952, 20.607], [2.246, 4.136, 16.769], [9.357, 8.613, 12.984], [0.321, 5.676, 19.405], [8.639, 2.439, 10.537], [2.258, 2.91, 13.739], [3.649, 3.402, 17.691], [0.695, 5.808, 17.145], [3.458, 2.026, 18.786], [1.54, 0.294, 14.68], [9.086, 3.005, 21.343], [6.891, 4.756, 14.295], [3.961, 10.064, 19.641], [7.209, 5.968, 16.628], [9.193, 6.084, 14.806], [8.627, 1.413, 14.105]]}, "run_times": ["melt and quench of 2 cells with the learned potential PET-MAD, 64 runs (174 atoms): 2,205 to 5,605 s each on 4 vCPUs (AMD EPYC, Intel Xeon).", "r²SCAN relaxation, 128 runs (174 atoms): 479 to 16,549 s each on 16 vCPUs (AMD EPYC, Intel Xeon).", "HSE06 single point, 4 runs (174 atoms): 662 to 1,140 s each on 16 vCPUs (AMD EPYC, Intel Xeon)."]}